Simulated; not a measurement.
{"property": "binding of a point defect to a dislocation", "host": "Si", "host_structure": "diamond-cubic", "dislocation": "Lomer edge dislocation", "burgers_vector": "1/2⟨110⟩, 3.85 Å long", "line": "⟨110⟩", "glide_plane": "{001}", "form": "5/7 ring (rings as seen along the line)", "defect": "N in place of Si", "series": ["Substitutes for Si, and its vacancy, at the Lomer edge dislocation in Si, by defect", "N in place of Si at the dislocations of Si, by dislocation", "Substitutional N at the Lomer edge dislocation in diamond-cubic elements, by host"], "definition": "The defect's energy in the perfect crystal less that at its best place found at the core, each over the same cell without it, so that a positive value means attraction. The defect is defined by the atoms added and removed, and may take any shape. The main value has the Fermi level at the middle of each method's own gap, and on each side the charge that HSE06 makes stable there, among those found. The cores' own bands keep their filling.", "cell": "A periodic cell of 560 atoms, 15.4 Å long along the line, has two straight dislocations of opposite sign. Each lies 19 Å from the nearest other, and the cell was strained to cancel its mean stress, except along the line. One dislocation takes the defect.", "method": "Plane-wave PAW DFT in our DFT code, at 0 K, with no vibrations or spin–orbit coupling. Every run has a cutoff of 330 eV (the middle of its fade, and below the program's default for many elements) and Gaussian smearing of 0.01 eV. r²SCAN relaxed the structures, at its own lattice. The values in HSE06 and a dielectric-dependent r²SCAN hybrid (8.5% exact exchange, which is 1/ε∞ in r²SCAN) are single points on those. Each supercell's energy follows our DFT code's search for lower electronic states, magnetic ones included. The reference is a perfect supercell of 576 atoms with the same length along the line. Forces are under 0.02 eV/Å, at the k-point (¼, ¼, ¼). Charged cells have Kumagai and Oba's correction, with r²SCAN's static permittivity (a mean of 11.7), and the two cells are aligned by the potential at the atoms farthest from the cores. A charge counts only where our own test finds its carriers bound to the defect, and not spread through the cell or along a core. A carrier that only a hybrid's own relaxation would trap is missed.", "search": "At the core the learned potential PET-MAD made 65 relaxations, from unlike sites and from random leaps. At each charge of the main search another learned potential relaxed 45 starts. DFT relaxed 7 structures: the lowest of those and some sites picked for their strain or bonding, and at other charges its own lowest and some with a bond opened. The perfect crystal was searched likewise, with 10 in DFT.", "known_errors": "This kind of calculation missed its small check against measurements. In Si, r²SCAN binds neutral O 44% and neutral B 90% more strongly than measured, and neutral Au 53% more weakly, though measurements average over sites. A weaker check of sites, mostly against images of nitride alloys, passed with 9 of 10: in eight cases in GaN, AlN and diamond (four from one experiment) r²SCAN puts the solute on the observed side of the core, as its size alone would, and in GaN it picks the dislocation that gathers more Al, but not the one that gathers more Mg. Binding energies in other hosts, and the charge levels, are unchecked. In 15 repeats, a cell with 1.8 times the atoms changed r²SCAN's binding by 0.025 eV (3%) on average, and by up to 0.08 eV (20%) for a charged dopant in GaAs. In 5, a longer line changed it by 0.016 eV (1%) on average. In 29 random cases, two searches from different seeds, one twice as wide and neither with exchanges of atoms, gave main values within 0.05 eV in 25. For a vacancy and an interstitial in SiC they differed by 0.6 and 0.7 eV (19 and 66%). In 6 cases the energy at some charge differed by over 0.1 eV, so the other charges and the levels are less sure. On 67 bindings in 14 semiconductors, r²SCAN in VASP differed by 0.024 eV (2%) on average, and at most by 0.18 eV (43%), for Cu in InP. That leaves out five in which VASP ended in another spin state, and those in which it gave no value. In 58 tests of r²SCAN, PBEsol and RPBE on small cells, these settings gave forces within 0.5% of those at 600 eV with the default cores.", "doubts": ["Some of these results are doubtful; see the notes after them."], "charge": {"at_the_core": 1, "in_the_perfect_crystal": 0}, "binding_energy_eV": {"r²SCAN": 2.24, "HSE06": 2.44, "dielectric-dependent r²SCAN hybrid": 2.29}, "agreement": "All find attraction. They span 0.20 eV, or 9% of their mean size.", "by_charge": {"+1": {"r²SCAN at the core": "4 Si at 1.91–1.95 Å, 0.0 μB", "r²SCAN in the perfect crystal": "4 Si at 2.02–2.03 Å, 0.0 μB", "binding_eV": {"r²SCAN": 2.49, "HSE06": 2.57}}, "0": {"r²SCAN at the core": "leaves electrons in a band", "r²SCAN in the perfect crystal": "3 Si at 1.84 Å, 1.0 μB"}, "−1": {"r²SCAN at the core": "leaves electrons in a band", "r²SCAN in the perfect crystal": "3 Si at 1.82–1.83 Å, 0.0 μB"}, "−3": {"r²SCAN at the core": "not calculated", "r²SCAN in the perfect crystal": "leaves electrons in a band"}}, "charge_levels": {"about": "Transitions between the charges that count, in eV above the perfect crystal's valence edge, so with no shallow, hydrogen-like ones. HSE06 has only the charges that r²SCAN makes stable in or near its gap, at the core or in the crystal. The core's are given only within the window in which the clean core stays neutral, as judged by the clean array's bands and by opening a bond to trap two carriers.", "r²SCAN": {"crystal's_gap": 0.77, "in_the_perfect_crystal": {"+1/0": 0.14, "0/−1": 0.68}, "window": [0.21, 0.54], "at_the_core": "none found", "binding_eV_with_the_Fermi_level_at_the_window's_ends": [2.42, 2.09]}, "HSE06": {"crystal's_gap": 1.15, "in_the_perfect_crystal": {"+1/0": 0.45, "0/−1": 0.94}, "window": [0.23, 0.93], "at_the_core": "none found", "binding_eV_with_the_Fermi_level_at_the_window's_ends": [2.57, 2.08]}}, "by_place": {"about": "r²SCAN's binding at each unlike place that it relaxed, with the charge +1 there and in the perfect crystal. It leaves out 1 where the defect didn't hold that charge or the other dislocation changed, which may be lower. ", "columns": ["x from the core's middle (Å)", "y", "the clean site's volume (% over the crystal's)", "nearest atoms", "binding (eV)"], "rows": [[0.0, 4.0, -10.9, "4 Si at 1.91–1.95 Å", 2.49], [0.0, 5.2, -8.4, "4 Si at 1.94–1.96 Å", 1.83], [-1.6, 2.6, -7.1, "4 Si at 1.89–2.01 Å", 1.7], [-9.7, -7.6, -0.1, "4 Si at 1.96–2.05 Å", 0.05, "between the dislocations"]]}, "structures_in_r²SCAN": {"about": "Of the main states. Atoms are given in Å from the guest, with z along the line, and at the core y normal to {001}. The crystal's nearest neighbours are 2.36 Å apart. A Löwdin charge depends on its basis, and suits only a comparison of the two places.", "clean_core": {"period_ang": 3.85, "in_7.70_ang_of_line": {"rings_of_3_4_5_or_7_atoms": {"5": 4, "7": 4}, "atoms_without_their_four_usual_neighbours": {}}, "shortest_and_longest_bonds_ang": {"Si–Si": [2.27, 2.56]}, "least_and_greatest_bond_angle_deg": [96, 129]}, "at_the_core": {"ang_from_the_core's_middle": 4.0, "side": "the extra half-plane's (compressed)", "clean_site's_Voronoi_volume_percent_over_the_crystal's": -10.9, "clean_site's_neighbours": {"Si": 4}, "electron's_potential_energy_at_the_clean_site_over_the_far_atoms'_eV": 0.61, "nearest_atoms": "4 Si at 1.91–1.95 Å", "ang_off_its_site": 0.06, "host_atoms_that_moved_over_0.3_bonds": 0, "Lowdin_charge_e": -0.77, "moment_added_to_the_cell_muB": 0.0, "charge_correction_eV": 0.07, "atoms": ["N 0.00 0.00 0.00", "Si 1.48 -1.21 0.00", "Si -1.48 -1.21 0.00", "Si 0.00 1.09 1.62", "Si 0.00 1.09 -1.62", "Si -1.18 -2.61 1.89", "Si 1.18 -2.61 1.89", "Si 1.18 -2.61 -1.89", "Si -1.18 -2.61 -1.89", "Si 3.53 -0.15 0.00", "Si -3.53 -0.15 0.00", "Si 1.87 2.45 1.85", "Si 1.87 2.45 -1.85", "Si -1.87 2.45 1.85", "Si -1.87 2.45 -1.85", "Si 0.00 0.05 3.73", "Si 0.00 0.05 -3.73"]}, "in_the_perfect_crystal": {"nearest_atoms": "3 Si at 1.84 Å", "ang_off_its_site": 0.58, "host_atoms_that_moved_over_0.3_bonds": 0, "Lowdin_charge_e": -0.86, "moment_added_to_the_cell_muB": 1.0, "guest's_Hirshfeld_moment_muB": 0.07, "relaxation_volume_from_the_cell's_pressure_ang3": -18.7, "atoms": ["N 0.00 0.00 0.00", "Si -1.64 -0.78 -0.33", "Si 1.11 -0.78 1.25", "Si 0.19 1.80 -0.33", "Si 1.47 -1.04 -2.55", "Si 0.24 -0.17 3.36", "Si -3.04 -0.17 1.48", "Si -0.85 2.92 1.48", "Si -0.80 2.80 -2.30", "Si -2.91 -0.18 -2.30", "Si -1.84 -3.20 -0.46", "Si 2.40 2.80 -0.46", "Si 1.32 -3.20 1.36", "Si 3.46 -0.18 1.36", "Si -3.08 2.18 1.50", "Si 0.25 2.18 3.42", "Si -1.97 -0.96 3.42"]}}, "notes_on_the_results": {"doubts": ["So whatever happens over about 5 Å from a core may owe more to the cell than to a lone dislocation."]}, "run_times": ["r²SCAN relaxation of the host alone in the dipole's cell, with a search for lower electronic states, in our DFT code (560 atoms): 302 s on 32 vCPUs (AMD EPYC).", "a search of a defect's sites and shapes, with the learned potential PET-MAD, 2 runs (560 to 576 atoms): 192 to 281 s each on 16 vCPUs (AMD EPYC, Intel Xeon).", "r²SCAN relaxation of the defect in the dipole's cell, with a search for lower electronic states, in our DFT code, 7 runs (560 atoms): 454 to 3,841 s each on 32 vCPUs (AMD EPYC, Intel Xeon).", "relaxations with a learned potential, and not DFT, 7 runs (560 to 576 atoms): 5 to 11 s each on one shared H100.", "HSE06 single point of the defect in the dipole's cell, with a search for lower electronic states, in our DFT code (560 atoms): 46 s on one H200.", "HSE06 single point of the host alone in the dipole's cell, with a search for lower electronic states, in our DFT code (560 atoms): 49 s on one H100.", "r²SCAN relaxation of carriers that the clean core traps, in the dipole's cell, with a search for lower electronic states, in our DFT code, 2 runs (560 atoms): 529 to 591 s each on 32 vCPUs (AMD EPYC).", "dielectric-dependent r²SCAN hybrid single point of the defect in the dipole's cell, with a search for lower electronic states, in our DFT code (560 atoms): 67 s on one H200.", "dielectric-dependent r²SCAN hybrid single point of the host alone in the dipole's cell, with a search for lower electronic states, in our DFT code (560 atoms): 56 s on one H200.", "r²SCAN relaxation of the host alone in the perfect supercell, with a search for lower electronic states, in our DFT code (576 atoms): 321 s on 32 vCPUs (AMD EPYC).", "r²SCAN relaxation of the defect in the perfect supercell, with a search for lower electronic states, in our DFT code, 9 runs (576 atoms): 474 to 1,678 s each on 32 vCPUs (AMD EPYC, Intel Xeon).", "r²SCAN relaxation of the defect in the perfect supercell, with a search for lower electronic states, in our DFT code (576 atoms): 26 s on one H100.", "HSE06 single point of the defect in the perfect supercell, with a search for lower electronic states, in our DFT code, 3 runs (576 atoms): 45 to 51 s each on one H200.", "HSE06 single point of the host alone in the perfect supercell, with a search for lower electronic states, in our DFT code (576 atoms): 47 s on one H100.", "dielectric-dependent r²SCAN hybrid single point of the defect in the perfect supercell, with a search for lower electronic states, in our DFT code (576 atoms): 61 s on one H200.", "dielectric-dependent r²SCAN hybrid single point of the host alone in the perfect supercell, with a search for lower electronic states, in our DFT code (576 atoms): 56 s on one H200."]}